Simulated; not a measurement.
{"formula": "MgHgSe2", "space_group": "P3m1", "property": "point defect", "of": {"defect": "interstitial H"}, "method": {"name": "HSE06 supercell at one k-point, with the atoms held where r²SCAN+rVV10 left them after a search in PBEsol, and corrected for its size", "program": "VASP 6.6.1, with our DFT code for the band gap and the permittivities, and pydefect 0.10.1 for the correction", "known_error": "Hydrogen's levels were 0.09 eV from measured ones on average in eight semiconductors."}, "notes": ["Charges from +1 to −1 were calculated, in a supercell of 48 atoms whose images lie 11.0 Å apart. There, at one mean-value k-point, away from Γ, VASP relaxed 13 defect structures with PBEsol, and then, with r²SCAN+rVV10, the best at each charge that the defect held. A relaxation stops, often at its first step in the second functional, once it is predicted to gain under 4 meV more in the first or 8 meV in the second, and that gain is counted. One that runs out of steps may have up to 50 meV left. The size correction (after Kumagai and Oba) uses a static permittivity of 10.8 to 13.1 by axis.", "Only its likeliest places were calculated, so a lower one may have been missed. Only the nearest neighbours are listed, so longer bonds may be left out.", "A shallow level's depth isn't the hybrid's own, since the model takes its mass and permittivity from the study in r²SCAN.", "The remaining notes are on the crystal's structure and ground state.", "Without spin–orbit coupling, a narrow gap in r²SCAN+rVV10 of a compound of Sb, Te, Hg or Tl can be too wide as well as too narrow."], "caution": "Some of these results are doubtful; see the notes after them.", "structure": {"cell": {"a": 4.279, "c": 6.94}, "sites": [["Mg", "1a", 0, 0, 0], ["Hg", "1b", "1/3", "2/3", 0.4892], ["Se", "1a", 0, 0, 0.6283], ["Se", "1b", "1/3", "2/3", 0.106]], "relaxed_in": "r²SCAN+rVV10", "starting_structure": "a calculated one from the Open Quantum Materials Database"}, "values": {"host_band_gap_eV": 1.15, "stable_charges": [1, 0], "transition_levels": [{"charges": "+1/0", "above_valence_band_eV": 1.15, "below_conduction_band_eV": 0.0, "kind": "shallow donor"}]}, "ground_state": {"method": "r²SCAN+rVV10", "program": "our DFT code", "energy_above_hull_meV_per_atom": 38, "magnetic_order": "none"}, "notes_on_the_results": {"notes": ["VASP then ran HSE06 on three of the defect's structures and on the perfect cell, with the atoms held. Those are the states that were stable in r²SCAN or might become so, and the hybrid hasn't tested any other charge. The valence-band top is the perfect cell's highest level, moved by r²SCAN's step from its k-point to the true top, and the gap of 1.1 eV is HSE06's by our DFT code. These values leave out spin–orbit coupling, which narrows the ground state's gap by 0.09 eV.", "As the Fermi level rises through the gap, the defect's charge goes from +1 to 0. (+1/0) is shallow: no deeper state of its electron was found, and a hydrogen-like model with a calculated band mass of 0.11 free-electron masses binds it by under 0.01 eV. No negative state was found to be stable in the gap (though the crossing (+1/−1) lies only 0.25 eV inside the conduction band).", "Counting from the valence-band top, the study from r²SCAN+rVV10's energies, in the same gap, has (+1/0) shallow, under 0.01 eV from the conduction-band bottom by a hydrogen-like model.", "At a charge of +1, it has 1 Se at 1.49 Å, and one Hg atom has moved 0.9 Å away from it.", "In HSE06 some of the charge is in a band at a charge of 0, so that state is left out.", "These further numbers aren't settled. A state at a charge of 0 isn't counted, since some of the charge is in a band. If it is counted, then by HSE06's own states, at +1, 0 and −1, (+1/0) lies 0.91 eV inside the conduction band. The energy of so spread an electron depends on the cell. At its one k-point, the perfect crystal's lowest empty level lies 1.18 eV above the conduction-band bottom, and the electron gains up to 0.10 eV by exchange with itself.", "Another form of this crystal is 3 meV per atom lower, so this one may be unstable to a distortion that this supercell can't hold."]}, "run_times": {"this_property": ["Our DFT code, r²SCAN single point, 2 runs (4 atoms): 5 s (108 k-points) and 10 s (450 k-points) on 4 vCPUs (AMD EPYC).", "Our DFT code, r²SCAN single point with band energies, 2 runs (4 atoms, 243 k-points): 5 s (bands at 4 k-points) and 13 s (bands at 173 k-points) on 4 vCPUs (AMD EPYC).", "Our DFT code, HSE06 single point (4 atoms, 196 k-points): 22 s on 16 vCPUs (AMD EPYC).", "Our DFT code, r²SCAN single point with band energies (4 atoms, 240 k-points, bands at 4 k-points): 7 s on 4 vCPUs (AMD EPYC).", "Our DFT code, r²SCAN DFPT Γ-point phonons, permittivity and Born charges with their ground state (4 atoms, 450 k-points, further k-points of its own for the field's response): 26 s on 16 vCPUs (AMD EPYC).", "pydefect, finite-size charge corrections, 16 runs: 2 to 3 s each on 4 vCPUs, summing to 35 s.", "Its runs, timed or not, include those on the perfect crystal, and the semilocal search for the defect's structures."]}}